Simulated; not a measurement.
{"title": "First ligand exchange, on hydroxylated α-Al₂O₃(0001), with 5.1 terminal OH and 5.1 bridging OH per nm²: BCl₃ binds at O–H and loses Cl as HCl", "sort": "first ligand exchange", "process": "Steps of this sort occur in a precursor's half-cycle of atomic layer deposition. These molecules and this surface are one of many combinations that were calculated for comparison, and need not be a working process.", "equation": "O–H* + BCl₃ → O–BCl₂* + HCl", "notation": "A star marks what is bound to the surface.", "surface": "hydroxylated α-Al₂O₃(0001), with 5.1 terminal OH and 5.1 bridging OH per nm²", "molecules": ["BCl₃, boron trichloride", "HCl, hydrogen chloride"], "series": [{"series": "on several surfaces: BCl₃ binds at X–H and loses Cl as HCl", "what_changes": "the surface", "here": "hydroxylated α-Al₂O₃(0001), with 5.1 terminal OH and 5.1 bridging OH per nm²"}, {"series": "on hydroxylated α-Al₂O₃(0001), with 5.1 terminal OH and 5.1 bridging OH per nm²: MCl₃ binds at O–H and loses Cl as HCl", "what_changes": "the central atom M", "here": "B"}], "method": {"slab": "The slab was cut from the bulk crystal, with 4 Al–O₃–Al layers, of which the lowest is held. Water was split on it, at places that were sought with the learned potential PET-MAD and ranked in r²SCAN+rVV10. Its back has the same ending, which is held too. The cell has r²SCAN+rVV10's own lattice constants. For this record DFT relaxed all but the 56 held atoms of the slab's 182 (Al₅₆H₂₈O₉₈), in a periodic cell of 12.58 by 12.58 Å at 120° (1.37 nm²) that is 30 Å high. Any DFT that went into making the slab beforehand, as for its lattice constants, was done in our DFT code, another plane-wave PAW code.", "dft": "Plane-wave PAW DFT in VASP 6.6.1, with a cutoff of 500 eV, the Γ point alone, Gaussian smearing of 0.01 eV and a dipole correction. Each gas is one molecule in a box, at the same cutoff. The PAW datasets are VASP's Al, B_GW, Cl_h, H_GW and O_GW_new, whose projectors are applied in real space on slabs. Structures were converged on r²SCAN+rVV10's own forces, to 0.03 eV/Å unless a doubt says otherwise, by our optimiser, in which a learned potential only chooses the next point, or for some of this step's minima by a preconditioned L-BFGS on DFT's forces alone. Each energy is then a single point from a fresh start, with its total moment held at a whole number. Where a closed shell on a slab had orbitals that polarise easily, or a narrow gap, a start with opposed moments was tried too, and a triplet if that won, if the gap was narrow or, in r²SCAN+rVV10, if one atom had filled and empty levels close together. A molecule with a small gap was tried at other total moments. Other methods began from r²SCAN+rVV10's moments, and on a slab kept an open shell's total. The lowest state is given, and that search can miss a lower one. The values in HSE06-D3(BJ), rev-vdW-DF2 and RPBE are such single points on r²SCAN+rVV10's structures, and not those methods' own minima or saddles. RPBE has no dispersion term, so can put a state that dispersion binds, as it does a large adsorbed molecule, far too high. Short launches in RPBE start each run, seed its spins, and print the charges of r²SCAN+rVV10's orbitals, which they then hold still. Their energies and forces, of which VASP can warn, aren't used.", "search": "Paths were searched with the potential PET-MAD (PET-MAD-S 1.6, learned from r²SCAN without spin), with D3(BJ) added. From 16 choices of reacting atoms it relaxed 222 poses with the bonds half made, tried to climb from 34 of them to saddles, and drove the bonds from 20 other starts, and found 27 paths, repeats included. The choices were of these sorts: at an OH bonded to one Al, with that group's own hydrogen; at an OH bonded to three Al, with that group's own hydrogen; at an OH bonded to three Al, with the proton of a neighbour, an OH bonded to one Al; at an OH bonded to one Al, with the proton of a neighbour, an OH bonded to three Al; at an O atom bonded to three Al, with the proton of a neighbour, an OH bonded to three Al. A second learned potential made 158 further searches for saddles and relaxed 200 poses of the adsorbed gas. The path that is given began as the second potential's proposal. 8 of the lowest paths were then tried in DFT. The record gives one that runs downhill from the gas if there is one, and otherwise the lowest, preferring those without side reactions. Each saddle has a negative curvature in DFT, and was followed down on both sides. A lower path, or another reaction altogether, may exist. Any barrier between the gas and the path's start wasn't searched for in DFT.", "zero_point_terms": "They are harmonic, from the vibrations of 7 atoms at and around the reacting bonds, with all the others held. Each is for r²SCAN+rVV10's own states, and needn't suit a method whose value is between others. DFT's are from central differences of 0.03 Å, which soften the turning of an X–H, so that a free H₂'s or HF's reads up to about 200i cm⁻¹. "}, "known_errors": ["This sort of step missed our check against measurements. Against 4 measured apparent activation energies, of silanes with silica's OH and of water with Al–CH₃, with zero-point terms added, r²SCAN+rVV10 was off by 0.27 eV on average (31% of their mean size), and too low in 2. On the same structures the error was 0.26 eV (30%) in HSE06-D3(BJ), 0.28 eV (33%) in rev-vdW-DF2, 0.48 eV (56%) in RPBE. Of 5 differences over 0.3 eV between those cases, r²SCAN+rVV10 had the right sign in 3, and was off by 0.45 eV (55%) on average. One reference was measured in supercritical CO₂, and one is our slope through two measured rates. No barrier of a metal precursor, or on a nitride, was checked. As a rough test of energies, one molecule's ligand exchanges in r²SCAN+rVV10 released this share of a whole cycle's measured heat, which includes the film's condensation: 72% for Al₂O₃. These checks, and any counts of repeated searches, are from calculations in our DFT code, another code. On our DFT code's structures for 81 cases, VASP's barriers and energies differed from that code's by a mean 0.016 eV in r²SCAN+rVV10 (1.4% of their mean size), by 0.009 eV or less in HSE06-D3(BJ) and RPBE (under 1%), and by 0.031 eV in rev-vdW-DF2 (3%). In the 38 quickest of 64 cases that were repeated whole, r²SCAN+rVV10's values differed by a median 0.013 eV (1%). But three of those searches ended with another path or site, and had values up to fourfold, or 1.5 eV, apart.", "In 97 random steps of this kind, searched with one potential, a second search with twice the tries found a path more than 0.1 eV lower, or one with no barrier, in 16, where barriers averaged 0.9 eV. Three slower ones hadn't ended, and neither search can find a mechanism that wasn't among its routes.", "In our DFT code, a finer k-mesh moved barriers and reaction energies by under 0.01 eV on average (under 1%), and by 0.17 eV at most.", "Energies are electronic ones, extrapolated to no smearing, with no zero-point, thermal or entropy terms and no spin–orbit coupling. They hold for this slab and coverage, and the slab's size wasn't varied for this case."], "doubts": ["Some of these results are doubtful; see the notes after them."], "reacting_bonds": {"site_and_mechanism": "at an OH bonded to one Al, with that group's own hydrogen", "bonds_to_form": ["H177–Cl184", "B183–O170"], "bonds_to_break": ["O170–H177"], "bonds_free_to_break_or_stay": ["B183–Cl184"]}, "outcome": "One saddle was found on the path.", "values": [{"quantity": "barrier", "definition": "The energy of the saddle less that of the adsorbed complex. The path itself starts 0.04 eV above the latter, and no barrier between those two was calculated.", "eV": {"r²SCAN+rVV10": 0.65, "HSE06-D3(BJ)": 0.73, "rev-vdW-DF2": 0.63, "RPBE": 0.68}, "agreement": "The slab's 3 methods with dispersion span 0.10 eV, or 15% of r²SCAN+rVV10's value.", "zero_point_term_to_add_eV": {"r²SCAN+rVV10": 0.02}}, {"quantity": "saddle's energy from the gas", "definition": "The energy of the saddle less that of the reactants apart. It's negative where the saddle lies below the gas's level.", "eV": {"r²SCAN+rVV10": -0.7, "HSE06-D3(BJ)": -0.71, "rev-vdW-DF2": -0.58, "RPBE": 0.57}, "agreement": "The slab's 3 methods with dispersion agree on the sign, and span 0.13 eV, or 19% of r²SCAN+rVV10's value. RPBE, without dispersion, has the opposite sign to r²SCAN+rVV10.", "zero_point_term_to_add_eV": {"r²SCAN+rVV10": 0.08}}, {"quantity": "reverse barrier", "definition": "The energy of the saddle less that of the path's end.", "eV": {"r²SCAN+rVV10": 0.54, "HSE06-D3(BJ)": 0.55, "rev-vdW-DF2": 0.53, "RPBE": 0.66}, "agreement": "The slab's 3 methods with dispersion span 0.02 eV, or 4% of r²SCAN+rVV10's value.", "zero_point_term_to_add_eV": {"r²SCAN+rVV10": 0.11}}, {"quantity": "adsorption energy", "definition": "The energy of the adsorbed complex less that of the reactants apart. It's negative where the gas binds. In that state O170–B183 formed already, though none of the step's bonds has parted. Only places near the reacting sites were searched.", "eV": {"r²SCAN+rVV10": -1.35, "HSE06-D3(BJ)": -1.43, "rev-vdW-DF2": -1.2, "RPBE": -0.1}, "agreement": "The slab's 3 methods with dispersion agree on the sign, and span 0.23 eV, or 17% of r²SCAN+rVV10's value. RPBE, without dispersion, has the same sign as r²SCAN+rVV10.", "zero_point_term_to_add_eV": {"r²SCAN+rVV10": 0.07}}, {"quantity": "reaction energy", "definition": "The energy of the products apart less that of the reactants apart. It's negative where the step releases energy. The surface after was relaxed from this path's end, and may not be in its lowest form.", "eV": {"r²SCAN+rVV10": -1.03, "HSE06-D3(BJ)": -1.08, "rev-vdW-DF2": -0.95, "RPBE": -0.49}, "agreement": "The slab's 3 methods with dispersion agree on the sign, and span 0.13 eV, or 13% of r²SCAN+rVV10's value. RPBE, without dispersion, has the same sign as r²SCAN+rVV10.", "zero_point_term_to_add_eV": {"r²SCAN+rVV10": -0.08}}, {"quantity": "reaction energy before anything leaves", "definition": "The energy of the path's end less that of the reactants apart.", "eV": {"r²SCAN+rVV10": -1.25, "HSE06-D3(BJ)": -1.26, "rev-vdW-DF2": -1.11, "RPBE": -0.09}, "agreement": "The slab's 3 methods with dispersion agree on the sign, and span 0.15 eV, or 12% of r²SCAN+rVV10's value. RPBE, without dispersion, has the same sign as r²SCAN+rVV10.", "zero_point_term_to_add_eV": {"r²SCAN+rVV10": -0.02}}, {"quantity": "desorption energy of what leaves", "definition": "The energy of the products apart less that of the path's end. It includes the surface's relaxation afterwards, and no barrier to it was searched for.", "eV": {"r²SCAN+rVV10": 0.21, "HSE06-D3(BJ)": 0.18, "rev-vdW-DF2": 0.16, "RPBE": -0.41}, "agreement": "The slab's 3 methods with dispersion agree on the sign, and span 0.05 eV, or 24% of r²SCAN+rVV10's value. RPBE, without dispersion, has the opposite sign to r²SCAN+rVV10.", "zero_point_term_to_add_eV": {"r²SCAN+rVV10": -0.05}}], "rate_constants": {"about": "log₁₀ of rates in s⁻¹ over one saddle at one site, by harmonic transition-state theory. Each takes its method's energies, and r²SCAN+rVV10's quantum vibrations of the atoms that the zero-point terms cover, with those under 50 cm⁻¹ raised to that. The spread is that of the methods with dispersion. It isn't the whole error, since tunnelling, other paths, anharmonic motion and the other atoms' entropy are left out. None is given where a barrier is too low for the theory, or from a molecule that the method binds by under 3kT. They haven't been checked against measurements, and aren't rates of growth or etching.", "tables": [{"of": "From the gas over the saddle. It's for a free site and an ideal gas at 1 Torr, and holds while adsorbed molecules mostly desorb again. None is given where they would mostly fill the site.", "rates": [{"celsius": 300, "log10_per_second": {"r²SCAN+rVV10": null, "HSE06-D3(BJ)": null, "rev-vdW-DF2": 4.4, "RPBE": -5.7}}, {"celsius": 400, "log10_per_second": {"r²SCAN+rVV10": null, "HSE06-D3(BJ)": null, "rev-vdW-DF2": 3.8, "RPBE": -4.8}}]}, {"of": "From the adsorbed complex over the saddle. The molecule can desorb instead, so this doesn't rank gases by how readily they react.", "rates": [{"celsius": 100, "log10_per_second": {"r²SCAN+rVV10": 3.3, "HSE06-D3(BJ)": 2.3, "rev-vdW-DF2": 3.6, "RPBE": null}, "spread_in_decades": 1.3}, {"celsius": 200, "log10_per_second": {"r²SCAN+rVV10": 5.2, "HSE06-D3(BJ)": 4.4, "rev-vdW-DF2": 5.5, "RPBE": null}, "spread_in_decades": 1.1}, {"celsius": 300, "log10_per_second": {"r²SCAN+rVV10": 6.5, "HSE06-D3(BJ)": 5.8, "rev-vdW-DF2": 6.7, "RPBE": null}, "spread_in_decades": 0.9}, {"celsius": 400, "log10_per_second": {"r²SCAN+rVV10": 7.3, "HSE06-D3(BJ)": 6.8, "rev-vdW-DF2": 7.5, "RPBE": null}, "spread_in_decades": 0.7}]}, {"of": "Backwards from the path's end over the saddle. The molecule can desorb instead, so this doesn't rank gases by how readily they react.", "rates": [{"celsius": 100, "log10_per_second": {"r²SCAN+rVV10": 3.1, "HSE06-D3(BJ)": 3.1, "rev-vdW-DF2": 3.3, "RPBE": null}, "spread_in_decades": 0.2}, {"celsius": 200, "log10_per_second": {"r²SCAN+rVV10": 5.0, "HSE06-D3(BJ)": 4.9, "rev-vdW-DF2": null, "RPBE": null}}, {"celsius": 300, "log10_per_second": {"r²SCAN+rVV10": 6.1, "HSE06-D3(BJ)": null, "rev-vdW-DF2": null, "RPBE": null}}]}]}, "notes": ["A separate search over sites and conformers found no product of this equation alone that lies more than 0.05 eV below this path's.", "The first search's path had its top at -0.70 eV from the reactants apart in r²SCAN+rVV10, and a saddle at which none of the step's bonds was clearly changing. So the search was repeated from another seed. That gave no path, so this record gives the first.", "HSE06-D3(BJ)'s exact exchange is on VASP's coarser grid (PRECFOCK = Fast). "], "states": {"about": "All of these are r²SCAN+rVV10's, unless a key names another method. An atom's number is its place in the cell, and a bonded neighbour is any atom within about 1.3 times the sum of the covalent radii, which at a saddle can be a mere contact. Energies count from the surface before the step, with any arriving gas far away. An imaginary wavenumber is from DFT's curvature along a direction that the optimiser's model gave, so its size is roughly a lower limit. Stiff vibrations are the harmonic ones above 1300 cm⁻¹, of the atoms around the reacting bonds alone. A slab's gap and edges are those of the whole thin slab at its k-points, surface states and underside included, so they aren't the material's own. Where a molecule has no bound empty level, its LUMO is a state of its box. The dipole is the whole cell's, and is positive where its positive end is on top. Bader's charges are from VASP's smooth valence density, in basins that critic2 found, and in tests lay up to 0.23 e from those of our DFT code (about 6% of Si's, and 10% of H's). ", "in_order": [{"state": "the surface before the step", "is": "a minimum", "lengths_Å": {"O170–H177": 0.96}, "stiff_vibrations_per_cm": [3880], "bonded_neighbours_Å": {"O170": "H177 0.96, Al155 1.70", "H177": "O170 0.96"}, "bader_charges_e": {"O170": -1.45, "H177": 0.63}, "gap_eV": {"r²SCAN+rVV10": 5.72, "HSE06-D3(BJ)": 6.73}, "band_edges_from_the_vacuum_eV": {"r²SCAN+rVV10": {"highest_filled": -7.48, "lowest_empty": -1.76}, "HSE06-D3(BJ)": {"highest_filled": -8.36, "lowest_empty": -1.63}}, "dipole_e_Å": -0.02}, {"state": "the arriving gas", "is": "a molecule of BCl₃", "lengths_Å": {"B183–Cl184": 1.74}, "bonded_neighbours_Å": {"B183": "Cl184 1.74, Cl185 1.74, Cl186 1.74", "Cl184": "B183 1.74"}, "bader_charges_e": {"B183": 2.09, "Cl184": -0.69}, "homo_lumo_gap_eV": {"r²SCAN+rVV10": 5.67, "HSE06-D3(BJ)": 6.54}}, {"state": "the adsorbed complex", "is": "a minimum off the path, the lowest that was found with the gas whole, which may lie at another site", "energy_eV": -1.35, "lengths_Å": {"B183–Cl184": 1.81, "B183–O170": 1.52, "Cl185–H168": 2.18}, "stiff_vibrations_per_cm": [3675], "bonded_neighbours_Å": {"H168": "O154 0.99", "O170": "H177 0.97, B183 1.52, Al155 1.81", "B183": "O170 1.52, Cl184 1.81, Cl186 1.84, Cl185 1.88", "Cl184": "B183 1.81", "Cl185": "B183 1.88"}, "bader_charges_e": {"H168": 0.66, "O170": -1.53, "B183": 2.13, "Cl184": -0.71, "Cl185": -0.7, "sum over the atoms from the gas": -0.01}, "gap_eV": {"r²SCAN+rVV10": 5.52, "HSE06-D3(BJ)": 6.32}, "dipole_e_Å": -0.4}, {"state": "the path's start", "is": "a minimum", "energy_eV": -1.31, "lengths_Å": {"H177–Cl184": 3.25, "B183–O170": 1.52, "O170–H177": 0.97, "B183–Cl184": 1.91}}, {"state": "the saddle", "is": "a saddle", "energy_eV": -0.7, "lengths_Å": {"H177–Cl184": 2.74, "B183–O170": 1.4, "O170–H177": 0.98, "B183–Cl184": 3.37}, "angles_deg": {"O170–H177–Cl184": 95, "B183–Cl184–H177": 36, "H177–O170–B183": 113, "Cl184–B183–O170": 62}, "stiff_vibrations_per_cm": [1315, 3509], "bonded_neighbours_Å": {"O170": "H177 0.98, B183 1.40, Al155 1.90", "H177": "O170 0.98", "B183": "O170 1.40, Cl185 1.72, Cl186 1.72", "Cl184": "Al158 2.48"}, "bader_charges_e": {"O170": -1.52, "H177": 0.71, "B183": 2.19, "Cl184": -0.78}, "gap_eV": {"r²SCAN+rVV10": 4.81, "HSE06-D3(BJ)": 5.78}, "dipole_e_Å": 0.3, "other_bonds_since_the_reactants": "Al158–Cl184 formed"}, {"state": "the path's end", "is": "a minimum", "energy_eV": -1.25, "lengths_Å": {"H177–Cl184": 1.32, "B183–O170": 1.32, "O170–H177": 1.65, "B183–Cl184": 3.62}, "stiff_vibrations_per_cm": [1382, 2368], "bonded_neighbours_Å": {"O170": "B183 1.32, Al155 1.77", "H177": "Cl184 1.32", "B183": "O170 1.32, Cl186 1.75, Cl185 1.78", "Cl184": "H177 1.32"}, "bader_charges_e": {"O170": -1.58, "H177": 0.41, "B183": 2.19, "Cl184": -0.44}, "gap_eV": {"r²SCAN+rVV10": 5.71, "HSE06-D3(BJ)": 6.74}, "dipole_e_Å": -0.09}, {"state": "the surface after the step", "is": "a minimum", "lengths_Å": {"B183–O170": 1.31}, "stiff_vibrations_per_cm": [1450], "bonded_neighbours_Å": {"O170": "B183 1.31, Al155 1.74", "B183": "O170 1.31, Cl186 1.76, Cl185 1.81"}, "bader_charges_e": {"O170": -1.6, "B183": 2.19}, "gap_eV": {"r²SCAN+rVV10": 5.74, "HSE06-D3(BJ)": 6.76}, "band_edges_from_the_vacuum_eV": {"r²SCAN+rVV10": {"highest_filled": -7.73, "lowest_empty": -1.98}, "HSE06-D3(BJ)": {"highest_filled": -8.61, "lowest_empty": -1.85}}, "dipole_e_Å": -0.21}, {"state": "the leaving gas", "is": "a molecule of HCl", "lengths_Å": {"H177–Cl184": 1.28}, "stiff_vibrations_per_cm": [2979], "bonded_neighbours_Å": {"H177": "Cl184 1.28", "Cl184": "H177 1.28"}, "bader_charges_e": {"H177": 0.3, "Cl184": -0.3}, "homo_lumo_gap_eV": {"r²SCAN+rVV10": 7.79, "HSE06-D3(BJ)": 8.31}}]}, "structures": {"about": "Positions in Å of the reacting groups and the atoms that hold them, with the vacuum along +z. The slab is periodic in its plane, so two bonded atoms may be printed a cell apart. The minima and saddles are r²SCAN+rVV10's.", "the path's start": "Al155 9.13 4.15 15.98; Al158 5.49 1.04 16.12; O170 9.32 4.04 17.78; H177 10.01 3.44 18.11; B183 8.31 4.33 18.87; Cl184 6.78 3.26 18.46; Cl185 7.83 6.09 18.72; Cl186 9.03 3.86 20.45", "the saddle": "Al155 9.12 4.12 15.91; Al158 5.53 1.10 16.29; O170 9.37 3.70 17.74; H177 9.44 2.73 17.88; B183 9.25 4.41 18.94; Cl184 6.73 2.35 18.05; Cl185 8.97 6.10 18.78; Cl186 9.42 3.56 20.43", "the path's end": "Al155 9.13 4.18 16.06; Al158 5.49 1.01 16.10; O170 9.08 4.15 17.82; H177 7.67 3.56 18.43; B183 9.67 4.72 18.86; Cl184 6.42 3.14 18.56; Cl185 10.63 6.21 18.67; Cl186 9.48 4.10 20.49"}, "notes_on_the_results": {"doubts": ["At the saddle none of the step's own bonds is clearly forming or breaking: each is either well beyond a bond's length or little changed by the unstable mode, in which Cl185 moves most. So it's either a very loose saddle or that of another motion on the way, such as a group's turning. Values that rest on it are this path's, and a better path may lie lower."]}, "run_times": ["search for the step's paths with the learned potential PET-MAD and D3(BJ), 2 runs (186 atoms): 8,521 to 13,873 s each on 16 vCPUs (AMD EPYC).", "first guesses at the step's saddles with the learned potential PET-MAD and D3(BJ), 2 runs (186 atoms): 473 to 872 s each on 16 vCPUs (AMD EPYC, Intel Xeon).", "searches for saddles and their ends with a learned potential, and not DFT, 6 runs (186 atoms): 14 to 503 s each on one shared H100.", "turning groups about their bonds, with no energies, 2 runs: 3 to 6 s each on 4 vCPUs (AMD EPYC, Intel Xeon).", "relaxations with a learned potential, and not DFT, 3 runs (184 to 186 atoms): 21 to 35 s each on one shared H100.", "checks of the proposed structures with the learned potential PET-MAD and D3(BJ), 3 runs (186 atoms): 72 to 563 s each on 8 vCPUs (AMD EPYC, Intel Xeon).", "r²SCAN+rVV10 relaxation in VASP, with the learned potential PET-MAD choosing the steps, 14 runs (182 to 186 atoms): 411 to 1,341 s each on 32 vCPUs (AMD EPYC, Intel Xeon).", "r²SCAN+rVV10 single point in VASP, after a rough start in RPBE, 17 runs (182 to 186 atoms): 348 to 649 s each on 32 vCPUs (AMD EPYC, Intel Xeon).", "r²SCAN+rVV10 relaxation of a molecule in VASP, with the learned potential PET-MAD choosing the steps, 2 runs (2 to 4 atoms): 85 to 182 s each on 8 vCPUs (AMD EPYC).", "r²SCAN+rVV10 single point of a molecule in VASP, after a rough start in RPBE, 3 runs (2 to 4 atoms): 96 to 108 s each on 8 vCPUs (AMD EPYC, Intel Xeon).", "r²SCAN+rVV10 search for saddles and their ends in VASP, with the learned potential PET-MAD choosing the steps, 2 runs (186 atoms): 25,093 to 77,290 s each on 32 vCPUs (AMD EPYC, Intel Xeon).", "search for the lowest product with the learned potential PET-MAD and D3(BJ) (186 atoms): 855 s on 16 vCPUs (AMD EPYC).", "rev-vdW-DF2 single point of a molecule in VASP, after a rough start in RPBE, 3 runs (2 to 4 atoms): 41 to 46 s each on 8 vCPUs (Intel Xeon).", "RPBE single point of a molecule in VASP, after a rough start in RPBE, 3 runs (2 to 4 atoms): 14 to 17 s each on 8 vCPUs (AMD EPYC, Intel Xeon).", "HSE06-D3(BJ) single point of a molecule in VASP, after a rough start in RPBE, 3 runs (2 to 4 atoms): 29 to 34 s each on 8 vCPUs (AMD EPYC, Intel Xeon).", "rev-vdW-DF2 single point in VASP, after a rough start in RPBE, 7 runs (182 to 186 atoms): 361 to 502 s each on 16 vCPUs (AMD EPYC, Intel Xeon).", "RPBE single point in VASP, after a rough start in RPBE, 7 runs (182 to 186 atoms): 276 to 1,167 s each on 16 vCPUs (AMD EPYC, Intel Xeon).", "HSE06-D3(BJ) single point in VASP, after a rough start in RPBE, 7 runs (182 to 186 atoms): 885 to 1,427 s each on 32 vCPUs (AMD EPYC, Intel Xeon).", "r²SCAN+rVV10 force constants by finite differences in VASP, 7 runs (182 to 186 atoms): 2,528 to 10,389 s each on 32 vCPUs (AMD EPYC, Intel Xeon).", "r²SCAN+rVV10 force constants by finite differences in VASP, 3 runs (2 to 4 atoms): 222 to 737 s each on 8 vCPUs (AMD EPYC, Intel Xeon).", "r²SCAN+rVV10 relaxation of a molecule in VASP, by a preconditioned L-BFGS (2 atoms): 73 s on 8 vCPUs (AMD EPYC)."]}